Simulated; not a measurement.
{"formula": "Ca2AgGa3", "space_group": "Cm", "property": "plasma frequency and Fermi velocity", "method": {"name": "r²SCAN", "program": "Our DFT code and BoltzTraP2 26.3.1", "known_error": "In our tests on 28 metals, its plasma frequencies missed the measured ones by 13% in the median and were mostly too high, most of all in the magnets Fe and FeSn, at 1.7 and 2.6 times the measured."}, "notes": ["BoltzTraP2 interpolated the bands from 440 irreducible k-points. The sums over the Fermi surface are at 300 K, without spin–orbit coupling. The plasma frequency is Drude's, unscreened. All electrons are taken to have one mean free path λ, which isn't calculated. Correlations that make electrons heavier are left out."], "values": {"plasma_frequency_eV": 4.01, "rms_fermi_velocity_1e5_m_per_s": 5.48, "resistivity_times_mean_free_path_1e-16_ohm_m2": 19.0, "lowest_plasma_frequency_eV": 3.27, "highest_plasma_frequency_eV": 4.68, "resistivity_times_mean_free_path_along_best_axis_1e-16_ohm_m2": 14.3, "resistivity_times_mean_free_path_along_worst_axis_1e-16_ohm_m2": 26.4}, "structure": {"cell": {"a": 10.704, "b": 4.453, "c": 7.309, "beta": 132.42}, "sites": [["Ca", "2a", 0, 0, 0], ["Ca", "2a", 0.0876, 0, 0.5919], ["Ag", "2a", 0.381, 0, 0.5842], ["Ga", "2a", 0.3844, 0, 0.1866], ["Ga", "2a", 0.7048, 0, 0.4001], ["Ga", "2a", 0.7108, 0, 0.0249]], "relaxed_in": "r²SCAN", "starting_structure": "a calculated one from the Alexandria database"}, "ground_state": {"method": "r²SCAN", "program": "our DFT code", "energy_above_hull_meV_per_atom": 10, "magnetic_order": "none"}, "repeats": [{"of": "a sum over the Fermi surface", "report": ["Fermi surface at 300 K, on the structure that our DFT code relaxed, by BoltzTraP2 on VASP's bands in r²SCAN without spin–orbit coupling.", "The plasma frequency is 4.68 eV along b, 3.97 at 18° from a and 3.27 at 18° from the normal to the ab plane, with a root mean square of 4.01. The root-mean-square velocity is 5.50 × 10⁵ m/s. On its own k-mesh and at 300 K, this sum has 0.44 states per eV and atom at the Fermi level.", "With one mean free path for all electrons, the resistivity times that path is 14.3 × 10⁻¹⁶ Ω m² along b, 20.1 at 12° from a and 26.4 at 12° from the normal to the ab plane, with a harmonic mean of 19.0.", "Each run chooses its own uniform k-mesh, which here has 1,620 points, so part of any difference from another run may be the mesh's."], "run_times": {"this_calculation": ["BoltzTraP2, band interpolation and Boltzmann transport, 2 runs (6 atoms, 3 bands): 9 s (163 irreducible k-points) and 9 s (440 irreducible k-points) on 4 vCPUs (AMD EPYC)."]}}], "notes_on_the_results": {"notes": ["The plasma frequency is 4.68 eV along b, 3.96 at 18° from a and 3.27 at 18° from the normal to the ab plane, with a root mean square of 4.01. On their own k-mesh, these sums have 0.44 states per eV and atom at the Fermi level.", "The resistivity times λ is 14.3 × 10⁻¹⁶ Ω m² along b, 20.1 at 12° from a and 26.4 at 12° from the normal to the ab plane, with a harmonic mean of 19.0."]}, "run_times": {"this_property": ["Our DFT code, r²SCAN single point with band energies (6 atoms, 360 k-points, bands at 163 k-points): 36 s on 4 vCPUs (AMD EPYC).", "Our DFT code, r²SCAN single point with band energies, 2 runs (6 atoms, 360 k-points): 19 s (bands at 440 k-points) and 23 s (bands at 320 k-points) on 16 vCPUs (AMD EPYC).", "BoltzTraP2, band interpolation and Boltzmann transport, 2 runs (6 atoms, 3 bands): 7 s (163 irreducible k-points) and 7 s (440 irreducible k-points) on 4 vCPUs (AMD EPYC).", "Together these used 15 vCPU-minutes."]}}